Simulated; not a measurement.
{"material": "amorphous Si₃N₄", "defect": "F in place of N", "method": "These results are calculated by density functional theory, in the hybrid HSE06 unless a key names another functional. The film is modelled by 6 periodic cells, with no surface, which were chosen from 32 for a low energy, a wide gap and few dangling bonds. First learned NEP potentials quenched them from the melt at about 20 K/ps and a chosen density, with springs against gas molecules, and the learned PET-MAD-S 1.6 annealed those. r²SCAN then aged each by keeping whichever of over 100 local disturbances lowered it, and r²SCAN+rVV10 relaxed it to zero stress. Plain r²SCAN then relaxed its atoms once more. Each site is a random N atom of a cell. The film only relaxes about the defect, and isn't melted or annealed with it, so an impurity that was there during growth may be bonded otherwise. Our plane-wave PAW DFT code relaxed each charge at fixed volume and spin, first in r²SCAN (500 eV) from distorted starts and from the neighbouring charges' structures, and then in HSE06 (450 eV) from the best of those, at Γ. Spin–orbit coupling and zero-point motion are left out. Charged cells have Kumagai and Oba's correction, and vertical levels that of Gake et al., both in our own code, with the film's dielectric constants from perturbation theory in r²SCAN, at Γ in one to three of its cells.", "known_error": "In our tests, mostly on vacancies, H and main-group guests in oxides and nitrides, a site's thermodynamic level in HSE06 moved by 0.05 eV in VASP at the same structures (root mean square), by 0.2 in a cell four times as large, and by 0.2 with 60% more starts, which moved a mean of six sites by 0.1. Most hardly moved, and a few by 1 eV or more. Those starts moved HSE06's vertical levels by 0.4 eV, and formation energies in both HSE06 and r²SCAN by 0.2, apart from two sites in Si₃N₄. Where we compared them, HSE06's gaps of such cells lay from about 1.5 eV under measured ones (SiO₂ and AlN) to about 1 over (Nb₂O₅), so whether a level near an edge is in a real film's gap isn't settled.", "check_against_measurements": "We found no measured level of an identified defect in an amorphous nitride. In HSE06, eleven vertical levels in amorphous oxides were 0.9 eV from measured absorption, photoemission and detrapping energies (root mean square), which misses our bar of 0.6, though an absorption also has the attraction that these leave out. The error in a change was 1.2 eV, against 2.1 for predicting none. HSE06's thermodynamic levels in two silicate glasses failed against redox potentials in melts: under 80% of pairs were in order, and changes were worse than predicting none. A melt compensates each charge and these cells don't, and the errors follow the defect's charge, by about 1 eV for each unit.", "warnings": ["Some of these results are doubtful; see the notes after them."], "definitions": "A level is the Fermi level at which two relaxed charges are equal in energy, whatever barrier lies between them. A vertical level keeps the atoms of its first charge, and has no attraction between electron and hole. Each method's edges are its own highest filled and lowest empty levels of the same cell with nothing added. They can be tail states, and they and the film's own traps can lie on the miscoordinated atoms that a fast quench leaves. U is the level at which a charge gains an electron less that at which it loses one. It is given only at sites where every carrier is on or beside the defect, so its mean needn't be the difference of the mean levels. A carrier counts as spread if under about half of it lies in a sphere of 15 atoms' volume. So small a cell can't hold a shallow, hydrogen-like state. A state with no unpaired electron is spin-restricted. Each method has its own state of each charge, which is the lowest that it found, except that one with a spread carrier has to be 0.7 eV lower to count, and one with a carrier trapped elsewhere 0.5 eV. Charges that weren't tried can be lower, as the film itself can trap further carriers. A bond is any contact within 0.45 Å of the covalent radii's sum that no third atom bridges at over 80°. Formation energies have the Fermi level at the method's own valence edge, and exchange atoms with F₂ molecules and N₂ molecules. They leave out what the glass itself gained, where undoing the defect shows a gain. An atom's spin or share is that in its Voronoi cell.", "charges_tried": ["+2", "+1", "0", "−1"], "site": "6 of 6", "place_angstrom": [3.0, 8.14, 3.52], "bonds_of_the_N_that_was_there_in_r2scan": "Si at 1.67, Si at 1.68, Si at 1.75 Å", "the_host_cells_atoms_by_number_of_bonds_in_r2scan": {"N": {"2": 1, "3": 60, "4": 3}, "Si": {"4": 46, "5": 2}}, "structure_before_relaxing_made_from_the_r2scan_host": {"lattice_angstrom": [[10.866, -0.088, 0.295], [-0.088, 10.494, 0.04], [0.295, 0.04, 10.724]], "positions_angstrom": {"N1": [0.56, 8.47, 8.02], "N2": [6.77, 1.31, 4.65], "N3": [5.46, 4.02, 6.15], "N4": [11.08, 0.32, 6.67], "N5": [6.6, 5.44, 7.87], "N6": [0.58, 2.93, 6.94], "N7": [1.44, 10.17, 0.39], "N8": [7.88, 6.0, 10.3], "N9": [8.5, 2.17, 2.71], "N10": [9.16, 0.1, 4.57], "N11": [7.4, 5.54, 5.11], "N12": [8.8, 4.0, 6.97], "N13": [10.14, 1.67, 0.5], "N14": [2.56, 9.46, 6.2], "N15": [0.53, 8.18, 5.36], "N16": [10.78, 8.97, 2.85], "N17": [2.85, 3.93, 5.92], "N18": [7.27, 5.29, 2.46], "N19": [3.77, 9.6, 8.88], "N20": [6.74, 8.08, 8.52], "N21": [9.9, 2.83, 4.82], "N22": [2.49, 5.02, 10.79], "N23": [3.82, 8.86, 0.98], "N24": [2.73, 0.16, 2.77], "N25": [8.17, 10.1, 2.03], "N26": [4.64, 6.51, 2.17], "N27": [5.17, 9.72, 3.69], "N28": [9.37, 2.07, 8.68], "N29": [5.74, 4.02, 1.01], "N30": [5.74, 1.39, 2.04], "N31": [5.2, 10.49, 7.02], "N32": [3.22, 2.82, 1.86], "N33": [2.08, 2.42, 10.16], "N34": [2.97, 1.57, 7.5], "N35": [4.16, 4.04, 8.75], "N36": [0.48, 3.46, 2.01], "N37": [10.99, 0.88, 2.86], "N38": [0.36, 0.39, 8.91], "N39": [8.87, 3.8, 0.54], "N40": [10.94, 6.4, 10.22], "N41": [2.31, 6.0, 8.01], "N42": [2.71, 6.46, 5.18], "N43": [4.73, 4.79, 3.91], "N44": [5.19, 7.09, 4.96], "N45": [8.89, 6.88, 6.83], "N46": [2.33, 7.55, 10.11], "N47": [9.02, 7.32, 1.6], "N48": [9.65, 6.61, 4.09], "N49": [7.03, 9.1, 5.88], "N50": [7.68, 1.71, 10.8], "N51": [6.64, 2.66, 8.36], "N52": [9.05, 9.47, 7.54], "N53": [0.88, 6.53, 1.98], "N54": [0.31, 5.39, 5.89], "N55": [9.08, 8.6, 9.98], "N56": [6.46, 8.27, 0.68], "N57": [6.57, 10.36, 9.38], "N58": [4.82, 1.87, 10.21], "N59": [4.96, 6.52, 9.99], "N60": [7.26, 7.85, 3.43], "N61": [4.25, 1.96, 4.33], "N62": [1.7, 2.18, 4.42], "N63": [8.2, 1.24, 6.52], "Si64": [0.89, 9.34, 6.56], "Si65": [2.95, 9.13, 10.43], "Si66": [10.32, 6.74, 5.67], "Si67": [1.88, 3.47, 0.88], "Si68": [6.73, 0.32, 6.06], "Si69": [2.07, 5.41, 6.33], "Si70": [3.76, 9.37, 2.68], "Si71": [5.75, 5.49, 5.22], "Si72": [10.85, 1.45, 8.01], "Si73": [4.27, 3.53, 5.05], "Si74": [6.41, 1.53, 9.67], "Si75": [9.79, 2.87, 1.7], "Si76": [5.62, 3.99, 7.84], "Si77": [1.17, 6.35, 0.41], "Si78": [3.48, 2.45, 9.13], "Si79": [1.11, 10.22, 2.11], "Si80": [9.62, 10.22, 3.07], "Si81": [3.46, 5.54, 9.41], "Si82": [9.39, 6.96, 10.65], "Si83": [1.24, 7.14, 8.8], "Si84": [5.44, 9.52, 8.44], "Si85": [6.53, 6.42, 9.26], "Si86": [8.01, 6.3, 3.68], "Si87": [8.48, 1.75, 4.43], "Si88": [5.54, 5.07, 2.37], "Si89": [2.92, 1.78, 3.28], "Si90": [7.44, 4.7, 0.83], "Si91": [7.69, 8.43, 1.91], "Si92": [6.12, 8.46, 4.52], "Si93": [4.84, 7.47, 0.77], "Si94": [11.19, 2.34, 3.77], "Si95": [7.95, 5.44, 6.74], "Si96": [9.18, 2.37, 10.31], "Si97": [10.43, 7.3, 2.68], "Si98": [4.79, 2.54, 1.08], "Si99": [10.35, 3.78, 6.24], "Si100": [3.87, 6.66, 3.83], "Si101": [8.17, 2.56, 7.61], "Si102": [7.41, 8.99, 9.97], "Si103": [7.93, 8.29, 7.11], "Si104": [7.45, 1.14, 1.7], "Si105": [10.16, 9.35, 8.9], "Si106": [2.25, 8.09, 5.03], "Si107": [3.48, 10.44, 7.3], "Si108": [5.49, 0.96, 3.66], "Si109": [2.04, 2.47, 6.17], "Si110": [0.99, 1.05, 10.33], "Si111": [9.46, 0.06, 6.2], "F112": [3.0, 8.14, 3.52]}}, "gap_in_hse06_ev": 3.91, "gap_in_r2scan_ev": 3.02, "levels": [{"charges": "+2/+1", "above_valence_edge_in_hse06_ev": 2.29, "below_conduction_edge_in_hse06_ev": 1.62, "above_valence_edge_in_r2scan_ev": 1.47, "notes_on_hse06": ["Here the spin changes on the atoms beside the F, and hardly on the F itself."]}, {"charges": "+1/0", "above_valence_edge_in_hse06_ev": 0.35, "below_conduction_edge_in_hse06_ev": 3.56, "above_valence_edge_in_r2scan_ev": -0.17, "notes_on_hse06": ["Here the spin changes on the atoms beside the F, and hardly on the F itself."]}, {"charges": "0/−1", "above_valence_edge_in_hse06_ev": 2.98, "below_conduction_edge_in_hse06_ev": 0.93, "above_valence_edge_in_r2scan_ev": 2.26, "notes_on_hse06": ["Here a carrier lies mainly on the film's atoms beyond the defect's first neighbours at charge −1, in a trap that the film has anyway or that the defect made."]}, {"charges": "+2/0", "above_valence_edge_in_hse06_ev": 1.32, "below_conduction_edge_in_hse06_ev": 2.59, "above_valence_edge_in_r2scan_ev": 0.65}], "vertical_levels": [{"from_charge": "+1", "to_charge": "0", "above_valence_edge_in_hse06_ev": 1.26, "below_conduction_edge_in_hse06_ev": 2.65}, {"from_charge": "0", "to_charge": "+1", "above_valence_edge_in_hse06_ev": -0.42, "below_conduction_edge_in_hse06_ev": 4.33, "notes_on_hse06": ["Here it lies within the valence band."]}], "u_by_charge_in_hse06_ev": {"+1": -1.94}, "states_in_hse06": [{"charge": "+2", "unpaired_electrons": 0, "lowest_of_the_charges_tried_at_fermi_levels": "below 1.32 eV", "formation_energy_in_hse06_ev": -2.99, "formation_energy_in_r2scan_ev": -1.75, "correction_included_in_hse06_ev": 0.77, "bonds_of_the_added_F": "Si at 1.65, Si at 2.10 Å", "unpaired_electrons_tried_in_either_method": [0], "starts": {"HSE06": 1, "r²SCAN": 9}, "largest_force_ev_per_angstrom": 0.027, "relaxed_positions_of_atoms_that_moved_over_0.15_angstrom": {"N24": [2.85, 0.21, 2.65], "N30": [5.52, 1.1, 1.97], "Si70": [4.24, 9.99, 2.19], "Si100": [3.95, 6.5, 3.87], "F112": [2.93, 8.31, 3.63]}}, {"charge": "+1", "unpaired_electrons": 1, "carriers": "on or beside the defect", "formation_energy_in_hse06_ev": -0.7, "formation_energy_in_r2scan_ev": -0.28, "correction_included_in_hse06_ev": 0.21, "bonds_of_the_added_F": "Si at 1.64 Å", "shortest_new_or_shortened_unbridged_contacts_between_the_films_cations": ["Si70–Si106 at 2.54 Å"], "atoms_with_most_spin": [{"atom": "N53", "spin": 0.79, "from_the_added_atom_angstrom": 2.5, "bonds": "Si at 1.67, Si at 1.69 Å"}], "other_minima": [{"uncorrected_energy_over_this_in_hse06_ev": 0.12, "unpaired_electrons": 1}], "unpaired_electrons_tried_in_either_method": [1], "starts": {"HSE06": 2, "r²SCAN": 11}, "largest_force_ev_per_angstrom": 0.015, "relaxed_positions_of_atoms_that_moved_over_0.15_angstrom": {"N23": [3.67, 8.72, 1.16], "N27": [5.05, 9.6, 3.77], "N43": [4.87, 4.66, 3.92], "N53": [0.91, 6.8, 1.9], "Si70": [3.57, 9.18, 2.91], "Si97": [10.32, 7.41, 2.68], "Si100": [3.8, 6.19, 3.79], "Si106": [2.37, 8.21, 4.92], "F112": [2.62, 5.32, 3.07]}}, {"charge": "0", "unpaired_electrons": 0, "carriers": "on or beside the defect", "lowest_of_the_charges_tried_at_fermi_levels": "above 1.32 eV and below 2.98 eV", "formation_energy_in_hse06_ev": -0.35, "formation_energy_in_r2scan_ev": -0.45, "bonds_of_the_added_F": "Si at 1.63 Å", "shortest_new_or_shortened_unbridged_contacts_between_the_films_cations": ["Si70–Si106 at 2.53 Å"], "unpaired_electrons_tried_in_either_method": [0, 2], "starts": {"HSE06": 1, "r²SCAN": 22}, "largest_force_ev_per_angstrom": 0.014, "relaxed_positions_of_atoms_that_moved_over_0.15_angstrom": {"N23": [3.68, 8.72, 1.15], "N24": [2.65, 0.07, 2.87], "N27": [5.04, 9.6, 3.77], "N43": [4.89, 4.65, 3.92], "N44": [5.16, 6.95, 4.92], "N53": [0.92, 6.75, 1.91], "Si70": [3.56, 9.17, 2.9], "Si100": [3.8, 6.16, 3.78], "Si106": [2.36, 8.2, 4.9], "F112": [2.66, 5.22, 3.09]}}, {"charge": "−1", "unpaired_electrons": 1, "carriers": "some trapped elsewhere in the film", "lowest_of_the_charges_tried_at_fermi_levels": "above 2.98 eV", "formation_energy_in_hse06_ev": 2.63, "formation_energy_in_r2scan_ev": 1.81, "correction_included_in_hse06_ev": 0.21, "bonds_of_the_added_F": "Si at 1.63 Å", "shortest_new_or_shortened_unbridged_contacts_between_the_films_cations": ["Si70–Si106 at 2.53 Å"], "atoms_with_most_spin": [{"atom": "Si84", "spin": 0.57, "from_the_added_atom_angstrom": 7.2, "bonds": "N at 1.75, N at 1.78, N at 1.79 Å"}, {"atom": "N20", "spin": 0.13, "from_the_added_atom_angstrom": 7.1, "bonds": "Si at 1.71, Si at 1.74, Si at 1.74 Å"}, {"atom": "N19", "spin": 0.11, "from_the_added_atom_angstrom": 6.7, "bonds": "Si at 1.78, Si at 1.79, Si at 1.80 Å"}], "unpaired_electrons_tried_in_either_method": [1], "starts": {"HSE06": 2, "r²SCAN": 22}, "largest_force_ev_per_angstrom": 0.047, "relaxed_positions_of_atoms_that_moved_over_0.15_angstrom": {"N19": [3.59, 9.87, 8.96], "N20": [7.06, 7.88, 8.59], "N23": [3.69, 8.75, 1.12], "N24": [2.64, 0.09, 2.87], "N27": [5.03, 9.6, 3.78], "N31": [5.12, 10.61, 7.04], "N42": [2.73, 6.62, 5.12], "N43": [4.89, 4.66, 3.91], "N44": [5.17, 6.94, 4.91], "N53": [0.94, 6.78, 1.9], "Si70": [3.56, 9.19, 2.88], "Si84": [5.23, 9.47, 8.42], "Si100": [3.81, 6.18, 3.78], "Si106": [2.34, 8.24, 4.89], "F112": [2.66, 5.25, 3.1]}}], "notes_on_the_results": {"warnings": ["In Si₃N₄, in both HSE06 and r²SCAN, a longer search lowered a few sites of defects in place of N by 2 eV or more, as the network rebonded about them, so these formation energies are the least settled."]}}